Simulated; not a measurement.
{"title": "The residual resistivity of Cu (fcc) with Cl on sites of Cu, 2.9 for each 100 of all its sites", "composition, at.%": {"Cu": 97.1, "Cl": 2.9}, "the perfect crystal": "Cu (fcc), Fm-3m (225)", "series": ["The residual resistivity of Cu (fcc) with Cl on sites of Cu", "The residual resistivity of Cu (fcc) with defects, about 3 for each 100 of all the crystal's sites", "The residual resistivity of metals with Cl on sites of the host, about 3 for each 100 of all the crystal's sites"], "method": "The Kubo–Greenwood formula, summed by our own script on the levels and velocities of plane-wave PAW DFT in VASP 6.6.1, in r²SCAN, PBEsol and LDA, all on structures that PBEsol relaxed at 400 eV on 2×2×2 k-points. Each method has one self-consistent run on each cell, on 8 other inequivalent k-points, at 400 eV, with a Gaussian smearing of 0.1 eV and the PBE PAW datasets Cl and Cu. The runs have no spin, and no moments were tried. A periodic cell conducts perfectly by itself, so each one's conductivity, as a mean over directions, was summed with an added scattering rate η of 0.1 to 0.5 eV (a Lorentzian's half width), and fitted to 1/(ρ + aη) + cη. The result is the cells' mean ρ, and the extrapolation is our own. The atoms are at rest, so it leaves out phonons, as well as grain boundaries, surfaces, spin–orbit coupling and localisation beyond the cell.", "structures found by": "Three supercells of different shapes each had 208 Cu sites. In each, 6 random Cu atoms were replaced by Cl. Each cell was shaken and relaxed on the learned potential PET-MAD, and PBEsol then relaxed its atoms and its cell. The disorder is frozen in, and wasn't annealed. We didn't calculate whether the crystal would hold so much, or would hold it in this form, so a real film may instead have other defects, clusters or a second phase.", "our tests": "We compared about 680 of our results with about 3 defects for each 100 sites, in PBEsol, with the dilute limit by another method and program, which they needn't match exactly. In hosts with ample carriers, about 530 defects with no spin gave a median of 0.99 times that limit, with four fifths between 0.78 and 1.22 times, and all between 0.3 and 2.5. Another 70 weak scatterers, whose limit is under 5 µΩ·cm, gave 0.8 to 2.3 times, and 34 that were run with spin 0.2 to 1.9. In semimetals and other hosts with few carriers, 46 gave 0.1 to 3.3 times. That leaves out the cases that we call unresolved and ten whose guests lay in another place, and no larger amount was compared. The functionals share these errors, so their spread is no bound on them.", "lab check": "This method narrowly passed its lab check on crystals. r²SCAN (or PBEsol, for three with moments) was off by a factor of 1.32 on average, where our limit for passing is 1.35, against the measured residual resistivities of 21 crystals with 2 to 26% of vacancies or solutes. It gave 0.6 to 1.3 times the measured value, but 3.5 times for one nitride whose perfect crystal is unstable. It put in the right order all ten pairs that differ only in amount, and whose measured values differ by over 20%. None had interstitials or exchanged atoms, and none was of NiAl, TiN, Ru, Mo, Rh or Ir.", "results": {"r²SCAN": {"the residual resistivity, in µΩ·cm": 20.6, "the same from each cell alone, µΩ·cm": [23.7, 19.8, 18.3], "the same from η of 0.2 to 0.6 eV, µΩ·cm": 21.8, "the same for the perfect crystal, which should give zero, µΩ·cm": 0.0, "states at the Fermi level, per eV and atom": 0.28, "the perfect crystal's states there": 0.29}, "PBEsol": {"the residual resistivity, in µΩ·cm": 20.5, "the same from each cell alone, µΩ·cm": [23.6, 19.9, 18.1], "the same from η of 0.2 to 0.6 eV, µΩ·cm": 21.7, "the same for the perfect crystal, which should give zero, µΩ·cm": 0.0, "states at the Fermi level, per eV and atom": 0.29, "the perfect crystal's states there": 0.31}, "LDA": {"the residual resistivity, in µΩ·cm": 20.4, "the same from each cell alone, µΩ·cm": [23.3, 19.8, 18.2], "the same from η of 0.2 to 0.6 eV, µΩ·cm": 21.6, "the same for the perfect crystal, which should give zero, µΩ·cm": 0.0, "states at the Fermi level, per eV and atom": 0.29, "the perfect crystal's states there": 0.31}}, "the methods' range, as % of their mean": 1, "the resistivity over the number of defects for each 100 of all the sites, µΩ·cm": {"r²SCAN": 7.1, "PBEsol": 7.1, "LDA": 7.1}, "each element's rough share of the states at the Fermi level within the atoms' spheres, in r²SCAN, %": {"Cu": 98, "Cl": 2}, "the relaxed cells, in PBEsol": {"density, g/cm³": 9.03, "the perfect crystal's density, g/cm³": 9.37, "swelling over the perfect crystal with as many sites, % by volume (unsure by 0.5 points or more)": 2.4, "the largest principal strain of any cell against the perfect crystal, at equal volumes, % (unsure by up to 2 points)": 0.8, "rms move of the atoms from their sites, Å": 0.09, "shortest and typical distance from an atom of the first element to the nearest of the second, Å": {"Cl–Cl": [2.85, 3.5], "Cl–Cu": [2.27, 2.39], "Cu–Cu": [2.35, 2.49]}}, "the first cell": {"vectors, Å": [[3.597, -8.975, 8.939], [3.612, -7.196, -10.748], [12.583, 5.377, -0.006]], "atoms, Å": [["Cl", 14.54, 0.3, -3.41], ["Cl", 10.49, -7.2, 7.24], ["Cl", 3.26, -2.16, -1.86], ["Cl", 10.86, 1.7, 1.9], ["Cl", 4.08, 0.23, -0.37], ["Cl", 3.37, -1.85, 1.52], ["Cu", 16.13, -3.53, -8.88], ["Cu", 16.24, -5.42, -7.1], ["Cu", 16.19, -7.21, -5.37], ["Cu", 14.41, -10.77, -3.59], ["Cu", 16.19, -8.96, -3.59], ["Cu", 17.99, -7.17, -3.6], ["Cu", 14.45, -12.47, -1.73], ["Cu", 16.21, -10.73, -1.8], ["Cu", 17.98, -8.93, -1.8], ["Cu", 10.88, -5.38, -8.92], ["Cu", 12.58, -3.53, -8.92], ["Cu", 14.37, -1.75, -8.94], ["Cu", 9.05, -9.02, -7.16], ["Cu", 10.83, -7.22, -7.14], ["Cu", 12.56, -5.4, -7.08], ["Cu", 14.36, -3.55, -7.09], ["Cu", 9.0, -10.79, -5.4], ["Cu", 10.82, -9.02, -5.37], ["Cu", 12.6, -7.22, -5.36], ["Cu", 14.39, -5.41, -5.35], ["Cu", 16.18, -3.61, -5.37], ["Cu", 8.99, -12.55, -3.59], ["Cu", 10.78, -10.77, -3.59], ["Cu", 12.6, -9.0, -3.58], ["Cu", 14.39, -7.2, -3.58], ["Cu", 16.2, -5.4, -3.59], ["Cu", 8.95, -14.31, -1.78], ["Cu", 10.77, -12.53, -1.77], ["Cu", 12.6, -10.76, -1.79], ["Cu", 14.4, -8.97, -1.8], ["Cu", 16.19, -7.17, -1.81], ["Cu", 14.42, -10.71, 0.01], ["Cu", 16.19, -8.94, -0.01], ["Cu", 17.99, -7.16, -0.01], ["Cu", 5.33, -7.12, -8.93], ["Cu", 7.19, -5.35, -8.89], ["Cu", 9.03, -3.52, -8.89], ["Cu", 5.37, -8.98, -7.12], ["Cu", 7.23, -7.19, -7.17], ["Cu", 9.03, -5.4, -7.19], ["Cu", 10.83, -3.59, -7.15], ["Cu", 12.6, -1.77, -7.14], ["Cu", 14.38, 0.02, -7.15], ["Cu", 5.43, -10.79, -5.38], ["Cu", 7.22, -9.0, -5.4], ["Cu", 9.02, -7.23, -5.4], ["Cu", 10.79, -5.42, -5.37], ["Cu", 12.59, -3.6, -5.35], ["Cu", 14.38, -1.79, -5.35], ["Cu", 7.21, -10.78, -3.59], ["Cu", 9.01, -9.01, -3.59], ["Cu", 10.8, -7.22, -3.59], ["Cu", 12.59, -5.42, -3.59], ["Cu", 14.38, -3.6, -3.59], ["Cu", 7.19, -12.53, -1.79], ["Cu", 9.0, -10.76, -1.79], ["Cu", 10.8, -8.99, -1.8], ["Cu", 12.6, -7.2, -1.8], ["Cu", 14.39, -5.4, -1.81], ["Cu", 16.19, -3.61, -1.81], ["Cu", 7.18, -14.32, 0.01], ["Cu", 9.0, -12.54, 0.0], ["Cu", 10.81, -10.75, 0.0], ["Cu", 12.6, -8.97, -0.01], ["Cu", 14.39, -7.17, -0.02], ["Cu", 16.19, -5.38, -0.02], ["Cu", 12.64, -10.75, 1.77], ["Cu", 14.4, -8.95, 1.76], ["Cu", 16.19, -7.16, 1.77], ["Cu", 3.58, -7.17, -7.13], ["Cu", 5.43, -5.4, -7.19], ["Cu", 7.24, -3.59, -7.18], ["Cu", 5.43, -7.2, -5.39], ["Cu", 7.24, -5.42, -5.41], ["Cu", 9.03, -3.62, -5.41], ["Cu", 10.81, -1.8, -5.38], ["Cu", 12.55, 0.01, -5.4], ["Cu", 5.43, -9.01, -3.6], ["Cu", 7.23, -7.23, -3.61], ["Cu", 9.01, -5.44, -3.62], ["Cu", 10.78, -3.65, -3.61], ["Cu", 12.54, -1.84, -3.59], ["Cu", 5.41, -10.76, -1.8], ["Cu", 7.22, -8.99, -1.8], ["Cu", 9.01, -7.21, -1.81], ["Cu", 10.8, -5.43, -1.81], ["Cu", 12.57, -3.63, -1.82], ["Cu", 14.36, -1.87, -1.78], ["Cu", 7.21, -10.76, 0.0], ["Cu", 9.01, -8.97, -0.01], ["Cu", 10.8, -7.19, -0.02], ["Cu", 12.59, -5.39, -0.03], ["Cu", 14.38, -3.62, -0.01], ["Cu", 7.21, -12.55, 1.78], ["Cu", 9.02, -10.76, 1.77], ["Cu", 10.81, -8.96, 1.77], ["Cu", 12.6, -7.17, 1.76], ["Cu", 14.38, -5.38, 1.77], ["Cu", 16.18, -3.6, 1.77], ["Cu", 12.63, -8.96, 3.53], ["Cu", 14.39, -7.17, 3.54], ["Cu", 16.16, -5.37, 3.55], ["Cu", 3.67, -5.41, -5.45], ["Cu", 5.48, -3.63, -5.46], ["Cu", 7.27, -1.82, -5.46], ["Cu", 3.66, -7.25, -3.61], ["Cu", 5.46, -5.45, -3.62], ["Cu", 7.25, -3.66, -3.65], ["Cu", 9.03, -1.85, -3.64], ["Cu", 10.78, -0.01, -3.61], ["Cu", 12.49, 1.85, -3.6], ["Cu", 5.44, -7.23, -1.81], ["Cu", 7.24, -5.45, -1.82], ["Cu", 9.02, -3.67, -1.83], ["Cu", 10.76, -1.89, -1.82], ["Cu", 12.45, -0.09, -1.74], ["Cu", 5.41, -8.98, -0.01], ["Cu", 7.22, -7.21, -0.01], ["Cu", 9.01, -5.43, -0.01], ["Cu", 10.78, -3.65, -0.02], ["Cu", 12.55, -1.87, -0.01], ["Cu", 14.35, -0.09, 0.03], ["Cu", 5.4, -10.74, 1.76], ["Cu", 7.21, -8.97, 1.77], ["Cu", 9.02, -7.19, 1.78], ["Cu", 10.8, -5.4, 1.77], ["Cu", 12.58, -3.62, 1.78], ["Cu", 14.38, -1.86, 1.79], ["Cu", 7.21, -10.75, 3.53], ["Cu", 9.02, -8.97, 3.55], ["Cu", 10.82, -7.17, 3.55], ["Cu", 12.59, -5.38, 3.56], ["Cu", 14.37, -3.59, 3.56], ["Cu", 12.63, -7.18, 5.31], ["Cu", 14.35, -5.36, 5.35], ["Cu", 16.13, -3.56, 5.34], ["Cu", 5.4, -12.5, 3.52], ["Cu", 3.8, -3.59, -3.75], ["Cu", 5.52, -1.86, -3.74], ["Cu", 7.29, -0.07, -3.71], ["Cu", 3.69, -5.51, -1.77], ["Cu", 5.5, -3.67, -1.83], ["Cu", 7.29, -1.88, -1.86], ["Cu", 9.04, -0.06, -1.84], ["Cu", 10.75, 1.79, -1.8], ["Cu", 12.47, 3.64, -1.8], ["Cu", 3.6, -7.22, 0.0], ["Cu", 5.44, -5.44, -0.01], ["Cu", 7.24, -3.68, -0.02], ["Cu", 8.99, -1.88, -0.01], ["Cu", 10.7, -0.12, -0.03], ["Cu", 12.43, 1.73, 0.07], ["Cu", 5.41, -7.2, 1.78], ["Cu", 7.22, -5.43, 1.78], ["Cu", 9.0, -3.64, 1.79], ["Cu", 10.77, -1.86, 1.79], ["Cu", 12.6, -0.14, 1.8], ["Cu", 5.39, -8.96, 3.54], ["Cu", 7.19, -7.17, 3.54], ["Cu", 9.0, -5.39, 3.57], ["Cu", 10.79, -3.6, 3.57], ["Cu", 12.57, -1.83, 3.59], ["Cu", 14.38, -0.03, 3.57], ["Cu", 5.31, -10.69, 5.3], ["Cu", 7.18, -8.94, 5.28], ["Cu", 8.96, -7.17, 5.28], ["Cu", 10.81, -5.35, 5.33], ["Cu", 12.58, -3.58, 5.37], ["Cu", 14.37, -1.78, 5.36], ["Cu", 12.63, -5.34, 7.15], ["Cu", 14.36, -3.51, 7.14], ["Cu", 14.09, 1.74, -1.6], ["Cu", 5.53, -0.2, -2.06], ["Cu", 3.64, -3.77, -0.01], ["Cu", 5.61, -1.9, -0.04], ["Cu", 7.3, -0.07, 0.03], ["Cu", 9.01, 1.81, -0.01], ["Cu", 10.75, 3.68, -0.02], ["Cu", 3.6, -5.44, 1.79], ["Cu", 5.46, -3.66, 1.78], ["Cu", 7.22, -1.85, 1.82], ["Cu", 8.95, -0.08, 1.83], ["Cu", 3.59, -7.18, 3.57], ["Cu", 5.39, -5.39, 3.56], ["Cu", 7.2, -3.62, 3.58], ["Cu", 8.99, -1.84, 3.6], ["Cu", 10.77, -0.09, 3.65], ["Cu", 5.37, -7.17, 5.34], ["Cu", 7.18, -5.37, 5.35], ["Cu", 8.99, -3.6, 5.37], ["Cu", 10.79, -1.82, 5.39], ["Cu", 5.27, -8.89, 7.14], ["Cu", 7.11, -7.09, 7.07], ["Cu", 8.93, -5.3, 7.16], ["Cu", 1.5, -1.78, 0.04], ["Cu", 5.43, 1.99, 0.2], ["Cu", 1.72, -3.68, 1.79], ["Cu", 5.52, 0.02, 1.85], ["Cu", 3.6, -3.63, 3.59], ["Cu", 3.59, -5.38, 5.36], ["Cu", 3.57, -7.12, 7.16], ["Cu", 19.73, -10.71, -1.79]]}, "run_times": ["relaxations with the learned potential PET-MAD, and not DFT, 4 runs (208 atoms): 42 to 84 s each on 4 vCPUs (AMD EPYC).", "PBEsol relaxation, in VASP, 5 runs (208 atoms): 872 to 6,568 s each on 32 vCPUs (AMD EPYC, Intel Xeon).", "r²SCAN single point with optical matrix elements, in VASP, 6 runs (208 atoms): 2,275 to 4,808 s each on 32 vCPUs (AMD EPYC, Intel Xeon).", "PBEsol single point with optical matrix elements, in VASP, 6 runs (208 atoms): 2,152 to 3,867 s each on 32 vCPUs (AMD EPYC, Intel Xeon).", "LDA single point with optical matrix elements, in VASP, 6 runs (208 atoms): 2,284 to 3,104 s each on 32 vCPUs (AMD EPYC, Intel Xeon)."]}